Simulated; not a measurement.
{"formula": "BaAu4Zn6", "space_group": "P-6m2", "property": "optical response and colour of a metal", "method": {"name": "r²SCAN", "program": "dft", "known_error": "In our tests on 21 metals, its reflectance near 633 nm missed the measured one by 4 percentage points in the median, but by 19 to 28 in copper, TiN and AuAl₂, and in an earlier test by 38 in VN."}, "notes": ["The spectrum is that of independent particles, without local fields or spin–orbit coupling. The free electrons' damping isn't calculated, but taken as 0.1 eV. The transitions between bands are smeared by 0.1 eV, and their lifetimes, which would smooth peaks and dips, are left out.", "A reflectance is a flat surface's at normal incidence, and the colour is that of its mirror reflection in daylight. They and ε are means over polarisations. The film is free-standing and has that mean ε, and the sunlight is AM1.5G. The sphere is far smaller than the wavelength, and a value for a range is a mean over photon energy.", "r²SCAN puts the filled d bands of Au too high, so any transitions from them begin too low, in a true metal by some tenths of an eV.", "The lowest plasmon is taken as the first energy at which ε₁ rises through zero with an ε₂ under 2, or under 5 if that zero is sharp. The strongest peak of energy loss can lie far higher. Over 8 eV ε₁ often grazes zero, so the plasmon can be many eV wide, and another zero could have counted. Its energy hasn't been tested against measurement."], "values": {"unscreened_plasma_energy_of_free_electrons_eV": 5.37, "least_unscreened_plasma_energy_over_polarisations_eV": 4.58, "polarisation_of_plasmon_and_onset": "along c", "lowest_plasmon_eV": 10.87, "interband_onset_eV": null, "reflectance_percent": {"450 nm": 73, "550 nm": 77, "633 nm": 78, "650 nm": 78}, "permittivity_at_633_nm": {"ε1": -19, "ε2": 17}, "interband_ε2": {"0.5 eV": 96, "0.75 eV": 62, "1 eV": 52, "1.25 eV": 39, "1.5 eV": 28, "2 eV": 16, "3 eV": 5.6, "5 eV": 5.3}, "plasmonic_quality_−ε1/ε2_at_633_nm": 1.1, "colour_CIELAB": {"L*": 90, "a*": -1, "b*": 3, "C*": 3}, "sunlight_absorbed_by_an_opaque_piece_percent": 23, "daylight_through_a_10_nm_film_percent": 25, "width_of_hyperbolic_range_eV": 0.0, "absorption_of_a_small_sphere_in_water_um2_per_um3": {"400 to 700 nm": 18, "700 to 1350 nm": 2.7}, "mean_interband_ε2_from_800_to_2500_nm": 51}, "structure": {"cell": {"a": 7.378, "c": 4.359}, "sites": [["Ba", "1a", 0, 0, 0], ["Au", "1c", "1/3", "2/3", 0], ["Au", "3k", 0.7986, 0.2014, 0.5], ["Zn", "3j", 0.5398, 0.4602, 0], ["Zn", "3k", 0.2099, 0.7901, 0.5]], "relaxed_in": "r²SCAN", "starting_structure": "a calculated one from the Alexandria database"}, "ground_state": {"method": "r²SCAN", "program": "dft", "energy_above_hull_meV_per_atom": 45, "magnetic_order": "none"}, "notes_on_the_results": {"notes": ["The free electrons' plasma energy is 5.37 eV (4.6 across c and 6.7 along c). The plasmon is given for light polarised along c, where the crystal conducts best. That polarisation's ε₁ first rises through zero at 7.69 eV, but with an ε₂ of 2.3 that is too damped to count as a plasmon. With such a loss a zero counts only if its width is under a fifth of its energy, and this one's width is 4.42 eV. The lowest zero that is sharp, or has little loss, is the plasmon at 10.87 eV.", "Up to 8 eV, the mean ε₂ of the transitions between bands has a local peak of 5.8 at 4.6 eV. For light polarised along c, the ε₂ of the transitions between bands is already over 1 at 0.3 eV, the lowest energy that is looked at, so no onset is given. A clear window, in which it stays under 1 just above the plasmon, is looked for only where the plasmon lies under 5 eV.", "At 633 nm, by axis, ε is −19 + 21i across c and −21 + 8.9i along c. Depending on the polarisation, it reflects 74% across c and 85% along c, a contrast of 11 points.", "Between 0.5 and 5 eV, a small sphere of it in water absorbs with its most prominent peak at 3.92 eV, where its cross-section for each volume is 88 μm² per μm³ and ε is −2.9 + 4.4i for the polarisation that absorbs most. The sphere's plasmon needs ε₁ near −3.5 and a small ε₂.", "From 7.69 eV to 7.90 eV, ε₁ is negative for one polarisation and positive for another. But to count as hyperbolic it has to be larger in size than ε₂ in both, and no such range is 0.05 eV wide. Within that stretch it comes nearest at 7.76 eV, where ε is −0.11 + 2.3i across c and 0.05 + 2.4i along c."]}, "run_times": {"this_property": ["r²SCAN single point with independent-particle optics (11 atoms, 360 k-points, 148 bands, k·p interpolation between the k-points): 2.0 min on 4 vCPUs (AMD EPYC)."]}}